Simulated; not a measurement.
{"formula": "TiVMoCo", "space_group": "P4mm", "property": "orbital make-up of the electronic states", "method": {"name": "r²SCAN, with Löwdin's projections of the states", "program": "our DFT code", "known_error": "In our tests on 61 crystals, our DFT code and VASP agreed within 0.05 eV on a centre and 1 point on a share nine times in ten, but another choice of orbitals often changes a share by 10 to 60% of itself, and typically moves a centre by 0.1 eV, or by 0.3 for an early metal's d and 0.7 for a metal's p."}, "notes": ["Our DFT code projects the states on free atoms' orbitals, made orthogonal by Löwdin's method, and our own script averages over energy, so counts and shares are approximate.", "A shell's centre is the mean energy of the middle 80% of its filled states, over all its element's atoms, and its marks are the means around their 10% and 90% points. Its count includes its share of the bonds, so a formally empty shell has one too.", "Energies are from the Fermi level, and states are counted down to −12 eV, or −17 for Ti 3d, V 3d and Mo 4d. A shell may have gaps between its marks, so its centre is a mean and needn't be a level. Weight in a distant band can pull a mark far out, and the centre too.", "Densities of states are of both spins, and are converged to about 5%, except beside narrow peaks and in dips. Those at the Fermi level are averaged over about 0.1 eV, so beside a steep edge they take in its tail.", "The rest of the states lies in shells that aren't named, such as most elements' outer s, or in no orbital, as between the atoms. Most metals' empty p shells aren't projected on, so their neighbours' counts and shares take in part of that weight.", "The remaining notes are on the crystal's structure and ground state.", "r²SCAN puts the magnetic metals Cr, Fe and Co too low in energy beside many of their compounds, so one that has been made can seem unstable, most of all where that element is among its competing phases.", "r²SCAN can give a metal moments that are too large, or that the real one lacks, and can choose the wrong order."], "caution": "The crystal's structure or ground state is in some doubt; see the notes after the results.", "structure": {"cell": {"a": 3.049, "c": 5.98}, "sites": [["Ti", "1a", 0, 0, 0], ["V", "1a", 0, 0, 0.4902], ["Mo", "1b", 0.5, 0.5, 0.7293], ["Co", "1b", 0.5, 0.5, 0.2472]], "relaxed_in": "r²SCAN", "starting_structure": "a calculated one from the Alexandria database"}, "values": {"filled_shells": {"Ti 3d": {"electrons_per_atom": 2.9, "centre_eV": -1.88, "lower_mark_eV": -3.7, "upper_mark_eV": -0.5}, "V 3d": {"electrons_per_atom": 3.9, "centre_eV": -1.92, "lower_mark_eV": -3.7, "upper_mark_eV": -0.4}, "Mo 4d": {"electrons_per_atom": 5.5, "centre_eV": -2.12, "lower_mark_eV": -3.8, "upper_mark_eV": -0.6}, "Co 3d": {"electrons_per_atom": 7.8, "centre_eV": -2.41, "lower_mark_eV": -3.8, "upper_mark_eV": -1.0}}, "states_at_the_fermi_level_per_eV_per_atom": 0.72, "mean_states_per_eV_per_atom_in_ranges_from_the_fermi_level": {"−1.5 to 0 eV": 1.15, "−0.3 to 0 eV": 0.95, "0 to 0.3 eV": 0.63, "0 to 1.5 eV": 1.0}, "shares_at_the_fermi_level_percent": {"V 3d": 32, "Mo 4d": 24, "Ti 3d": 18, "Co 3d": 13, "the rest": 14}, "states_at_the_fermi_level_per_eV_per_atom_of_its_element": {"Ti 3d": 0.51, "V 3d": 0.91, "Mo 4d": 0.68, "Co 3d": 0.37}}, "ground_state": {"method": "r²SCAN", "program": "our DFT code", "energy_above_hull_meV_per_atom": 115, "magnetic_order": "antiferromagnetic", "kind_of_order_is_decided_in_this_method": false}, "notes_on_the_results": {"notes": ["Within 1.5 eV of the Fermi level the density of states, per eV and atom and averaged over about 0.1 eV, is highest (1.91) at +1.35 eV. Within 1.5 eV of the Fermi level it is lowest (0.55) at +0.10 eV.", "The remaining notes are on the crystal's structure and ground state.", "The magnetic order is undecided, since the lowest states are too close to rank with confidence."]}, "run_times": {"this_property": ["Our DFT code, r²SCAN single point with density of states (8 atoms, 432 k-points, 2,646-point k-mesh for the density of states, spin-polarised): 46 s on 16 vCPUs (Intel Xeon)."]}}